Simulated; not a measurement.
{"formula": "CaCu2P2", "space_group": "I4/mmm", "property": "optical response and colour of a metal", "method": {"name": "r²SCAN", "program": "dft", "known_error": "In our tests on 21 metals, its reflectance near 633 nm missed the measured one by 4 percentage points in the median, but by 19 to 28 in copper, TiN and AuAl₂, and in an earlier test by 38 in VN."}, "notes": ["The spectrum is that of independent particles, without local fields or spin–orbit coupling. The free electrons' damping isn't calculated, but taken as 0.1 eV. The transitions between bands are smeared by 0.1 eV, and their lifetimes, which would smooth peaks and dips, are left out.", "A reflectance is a flat surface's at normal incidence, and the colour is that of its mirror reflection in daylight. They and ε are means over polarisations. The film is free-standing and has that mean ε, and the sunlight is AM1.5G. The sphere is far smaller than the wavelength, and a value for a range is a mean over photon energy. The dip is the lowest clear local minimum from 390 to 750 nm, and its place is only rough.", "r²SCAN puts the filled d bands of Cu too high, so any transitions from them begin too low, in a true metal by some tenths of an eV.", "The lowest plasmon is taken as the first energy at which ε₁ rises through zero with an ε₂ under 2, or under 5 if that zero is sharp. The strongest peak of energy loss can lie far higher. Over 8 eV ε₁ often grazes zero, so the plasmon can be many eV wide, and another zero could have counted. Its energy hasn't been tested against measurement."], "values": {"unscreened_plasma_energy_of_free_electrons_eV": 2.9, "least_unscreened_plasma_energy_over_polarisations_eV": 2.85, "polarisation_of_plasmon_and_onset": "none, as they are those of the mean ε", "lowest_plasmon_eV": 17.05, "interband_onset_eV": null, "reflectance_percent": {"450 nm": 42, "550 nm": 46, "633 nm": 44, "650 nm": 44}, "permittivity_at_633_nm": {"ε1": 7.6, "ε2": 15}, "dip_in_reflectance": {"wavelength_nm": 440, "reflectance_percent": 41}, "interband_ε2": {"0.5 eV": 7.1, "0.75 eV": 4.8, "1 eV": 7.9, "1.25 eV": 8.1, "1.5 eV": 10, "2 eV": 14, "3 eV": 15, "5 eV": 8.0}, "colour_CIELAB": {"L*": 73, "a*": -2, "b*": 3, "C*": 4}, "sunlight_absorbed_by_an_opaque_piece_percent": 58, "daylight_through_a_10_nm_film_percent": 31, "width_of_hyperbolic_range_eV": 0.06, "absorption_of_a_small_sphere_in_water_um2_per_um3": {"400 to 700 nm": 9.8, "700 to 1350 nm": 3.2}, "mean_interband_ε2_from_800_to_2500_nm": 7.2}, "structure": {"cell": {"a": 4.002, "c": 9.69}, "sites": [["Ca", "2a", 0, 0, 0], ["Cu", "4d", 0, 0.5, 0.25], ["P", "4e", 0, 0, 0.3812]], "relaxed_in": "r²SCAN", "starting_structure": "a calculated one from the Materials Project"}, "ground_state": {"method": "r²SCAN", "program": "dft", "energy_above_hull_meV_per_atom": 20, "magnetic_order": "none"}, "notes_on_the_results": {"notes": ["The free electrons' plasma energy is 2.90 eV (2.9 across c and 3.0 along c). The mean ε₁ first rises through zero at 0.70 eV, but with an ε₂ of 6.9 that is too damped to count as a plasmon. The lowest zero that is sharp, or has little loss, is the plasmon at 17.05 eV.", "Up to 8 eV, the mean ε₂ of the transitions between bands has local peaks of 19 at 1.8 eV, 16 at 3.2 eV and 7.8 at 6.3 eV. It is already over 1 at 0.3 eV, the lowest energy that is looked at, so no onset is given. A clear window, in which it stays under 1 just above the plasmon, is looked for only where the plasmon lies under 5 eV.", "At 633 nm, by axis, ε is 13 + 6.5i across c and −2.2 + 31i along c. Depending on the polarisation, it reflects 35% across c and 62% along c, a contrast of 27 points.", "Between 0.5 and 5 eV, a small sphere of it in water absorbs with its most prominent peak at 0.76 eV, where its cross-section for each volume is 13 μm² per μm³ and ε is −3.1 + 4.4i for the polarisation that absorbs most. By 5 eV that cross-section has risen further, to 56. The sphere's plasmon needs ε₁ near −3.5 and a small ε₂.", "From 0.66 eV to 0.72 eV the crystal is hyperbolic: ε₁ is negative for one polarisation and positive for another, and in both larger in size than ε₂. The loss matters least at 0.69 eV, where ε is −7.0 + 5.4i across c and 13 + 10i along c. Its lower end is set by the positive ε₁, and just beyond it ε is 9.6 + 10i along c. Its upper end is set by the negative ε₁, and just beyond it ε is −4.6 + 4.7i across c."]}, "run_times": {"this_property": ["r²SCAN single point with independent-particle optics (5 atoms, 864 k-points, 30 empty bands): 2.5 min on 4 vCPUs (AMD EPYC)."]}}